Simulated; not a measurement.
{"material": "amorphous In₇₂Sn₂₂Zn₆ oxide", "nominal_atomic_percent": {"In": 27.91, "O": 61.24, "Sn": 8.53, "Zn": 2.33}, "how_its_cells_were_made": "The learned potential PET-MAD-S 1.6 cooled 6 melts of about 100 atoms (starting temperature 3500 to 4200 K) at 76 to 280 K/ps, with its pressure corrected to DFT's, to 45% of their starting temperature, and then to 300 K in a few ps. VASP, in r²SCAN+rVV10 without spin, then relaxed each glass's atoms and volume at 0 K. Springs kept the hot anions from pairing. So fast a quench leaves more disorder than a real glass has, and the composition may really crystallise or unmix.", "cell": "Number 4 of 6. One cell's values scatter about the glass's.", "atoms_in_the_cell": {"In": 28, "O": 60, "Sn": 8, "Zn": 2}, "structure": {"method": "A learned potential's quench, last relaxed in r²SCAN+rVV10 by our DFT code.", "cubic_cell_side_angstrom": 11.009, "positions_angstrom": {"In": [[2.13, 5.77, 9.34], [0.06, 8.89, 8.4], [1.14, 7.3, 5.49], [5.39, 5.54, 8.08], [0.98, 9.59, 3.11], [0.66, 5.87, 2.32], [7.9, 3.15, 10.56], [5.69, 4.87, 2.23], [4.89, 3.14, 10.07], [0.16, 0.65, 6.06], [9.44, 8.92, 0.53], [4.01, 4.87, 4.96], [5.94, 7.41, 5.56], [10.62, 3.14, 8.42], [7.06, 2.99, 7.17], [10.58, 0.6, 0.22], [1.43, 3.26, 0.45], [6.47, 8.3, 2.72], [6.28, 10.69, 5.73], [8.96, 0.67, 3.12], [9.81, 3.87, 4.66], [5.33, 1.63, 3.44], [2.19, 8.93, 0.11], [3.06, 9.99, 5.99], [3.43, 7.41, 2.97], [7.28, 8.24, 8.66], [8.41, 0.22, 8.31], [9.09, 5.9, 6.88]], "O": [[3.36, 1.72, 2.82], [0.03, 2.32, 10.23], [1.6, 7.68, 1.91], [2.55, 10.07, 1.79], [1.19, 1.34, 1.42], [3.27, 2.44, 0.08], [2.57, 8.74, 4.41], [2.26, 5.99, 4.22], [10.39, 2.17, 3.65], [9.85, 5.26, 3.17], [6.42, 9.85, 9.71], [3.16, 7.52, 10.05], [6.18, 3.58, 0.7], [6.53, 3.99, 8.91], [2.48, 3.17, 5.19], [8.67, 2.3, 8.69], [5.16, 6.42, 3.85], [4.92, 3.65, 6.59], [10.36, 10.76, 7.76], [4.32, 6.39, 6.51], [0.89, 5.22, 0.03], [10.05, 7.03, 1.07], [9.49, 10.77, 4.99], [4.18, 1.8, 8.46], [9.04, 7.85, 9.69], [6.88, 6.51, 1.63], [1.4, 3.89, 2.47], [5.51, 9.17, 4.5], [1.31, 0.32, 4.33], [1.59, 8.73, 6.95], [5.35, 3.66, 3.81], [9.92, 7.81, 6.86], [4.48, 0.82, 5.31], [9.03, 4.69, 0.26], [7.13, 0.86, 4.11], [6.22, 1.35, 10.07], [8.18, 4.21, 5.92], [4.73, 8.31, 1.47], [1.59, 4.09, 8.18], [9.62, 4.97, 8.63], [10.93, 5.47, 5.79], [0.34, 9.66, 10.45], [3.91, 5.69, 1.45], [7.66, 9.57, 1.57], [8.39, 1.48, 1.16], [2.15, 0.7, 6.9], [10.27, 10.35, 1.98], [10.75, 2.68, 6.38], [7.8, 7.75, 4.41], [4.75, 9.88, 7.29], [6.04, 6.9, 9.63], [3.54, 10.6, 10.34], [0.51, 7.01, 9.15], [7.74, 9.49, 6.91], [5.38, 0.47, 1.6], [6.72, 0.97, 7.31], [7.1, 6.67, 7.17], [10.76, 8.3, 4.24], [8.82, 10.69, 10.32], [4.06, 5.06, 9.68]], "Sn": [[10.09, 6.07, 10.25], [4.94, 0.0, 8.94], [9.15, 8.86, 5.36], [4.75, 6.84, 0.06], [3.39, 0.69, 1.07], [1.47, 2.1, 3.36], [3.57, 2.09, 6.59], [7.01, 0.09, 0.42]], "Zn": [[8.61, 5.79, 1.86], [1.23, 4.17, 6.3]]}}, "density": {"method": "The volume that VASP's r²SCAN+rVV10 gave after the learned potential's quench.", "known_error": "It was 4% from the measured density (root mean square) in 45 oxide glasses and dense films.", "g_per_cm3": 6.54}, "thermal_conductivity": {"method": "Calculated by the harmonic theory of Allen and Feldman, in r²SCAN+rVV10 without spin, by our plane-wave PAW DFT code. That relaxed the cell's atoms again at its volume, to 0.003 eV/Å, and found its force constants by perturbation theory, at 500 eV and Γ. They were interpolated to 4×4×4 wavevectors, with the long-ranged forces of the Born charges. A mode's diffusivity sums its couplings to the others by the heat flux, and we gave that sum's delta function a Gaussian's standard deviation of 1 meV, which is four spacings of the lower half of the modes. The modes have Bose–Einstein statistics, and the structure is frozen at every temperature. Anharmonicity, the long free paths of sound waves, any electrons' heat and a film's interfaces are left out.", "known_error": "It usually reads low, and it failed its check on films. For about 55 bulk oxide glasses at room temperature, it gave a median 0.8 of the measured value, and 0.65 to 1.1 for eight in ten. About a quarter of those were measured as diffusivities, which we multiplied by our own heat capacities. For 19 oxide and nitride films the median was 0.8 too, but that range was 0.5 to 1.6, and it predicted the changes between one laboratory's films no better than assuming none. In–Zn and In–Ga–Zn oxides read 0.45 to 0.75, and no oxide of Hf or Zr could be checked. Other temperatures are nearly unchecked, and the cold values can be much lower still, as Si₃N₄'s was at 100 K.", "at_300_k_w_per_m_k": 0.727, "along_x_y_and_z_at_300_k_w_per_m_k": [0.71, 0.734, 0.739], "by_temperature_w_per_m_k": {"100 K": 0.421, "150 K": 0.544, "200 K": 0.629, "250 K": 0.687, "300 K": 0.727, "400 K": 0.776, "500 K": 0.803, "600 K": 0.818}}, "dielectric_response": {"method": "Perturbation theory in r²SCAN+rVV10 by our DFT code, on a shifted 2×2×2 mesh, with the ions' part from the harmonic modes at Γ. One soft mode can dominate that part in a cell.", "known_error": "These weren't themselves checked against measurements. In 356 oxide cells both constants were a median 2% above those of a method in VASP, whose static constant erred by about 25% against measured oxides. That one was 1.6 to 1.8 times too high for five of nine films with much La or Zr, and only 0.4 to 0.6 of the four highest measured constants, those of Nb₂O₅, SrTa₂O₆, LaLuO₃ and a bismuth borate.", "electronic_dielectric_constant": 4.34, "static_dielectric_constant": 14.0, "mean_born_charges_e": {"In": 3.25, "O": -2.11, "Sn": 3.91, "Zn": 2.01}}, "notes_on_the_results": {"remarks": ["1 of the 6 melts showed Bragg peaks at first, and ended amorphous only when cooled again, faster."]}, "run_times": ["r²SCAN+rVV10 relaxation, perturbation theory with a field and Allen–Feldman sums in our DFT code (98 atoms): 607 s on 16 vCPUs (AMD EPYC)."]}